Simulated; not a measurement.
{"formula": "MgMnCu4", "space_group": "F-43m", "property": "magnetic ground state among collinear orders", "method": {"name": "r²SCAN", "program": "dft", "known_error": "On metals of V to Ni other than oxides and halides in our tests, it told rightly whether a magnet has a net moment or is an antiferromagnet in 82 of 96, made strong magnets' net moments 14% too large on average, and gave moments to 13 of 22 that have no magnetic order. Its competing phases and elements may have used any of our builds. Put on one zero, their energies agreed within 0.13 meV per atom in nine of ten, but about one magnetic run in fifty ended in another state."}, "notes": ["The moments are spins alone, and a site's is that within a sphere whose radius is about 0.4 of its atom's shortest bond.", "Moments that are too large can reverse the polarisation's sign, as they do in iron.", "In our tests r²SCAN made most magnetic metals' net moments too large, a few by over half. A weak moment can be several times too large, and even a large one may not be real."], "caution": "Some of these results are doubtful; see the notes after them.", "structure": {"cell": {"a": 6.869}, "sites": [["Mg", "4a", 0, 0, 0], ["Mn", "4c", 0.25, 0.25, 0.25], ["Cu", "16e", 0.6249, 0.6249, 0.6249]], "relaxed_in": "r²SCAN", "starting_structure": "a calculated one from the Alexandria database"}, "values": {"magnetic_order": "ferromagnetic", "kind_of_order_is_decided_in_this_method": true, "net_moment_μB_per_formula_unit": 4.19, "magnetisation_T": 0.6, "site_moments_μB": {"Mg": -0.06, "Mn": 4.2, "Cu": 0.03}, "spin_polarisation_at_fermi_level_percent": -27, "list_of_orders": [{"order": "parallel spins", "energy_meV_per_magnetic_atom": 0}, {"order": "spins opposed in 1/4 of the Mn–Mn pairs at 4.86 Å and half at 6.87 Å", "energy_meV_per_magnetic_atom": 16.2}, {"order": "spins opposed in 2/3 of the Mn–Mn pairs at 4.86 Å and none at 6.87 Å", "energy_meV_per_magnetic_atom": 34}, {"order": "spins opposed in 2/3 of the Mn–Mn pairs at 4.86 Å and 1/3 at 6.87 Å", "energy_meV_per_magnetic_atom": 44}]}, "ground_state": {"method": "r²SCAN", "program": "dft", "energy_above_hull_meV_per_atom": 26}, "notes_on_the_results": {"notes": ["By their coarse meshes of k-points, the list's energies can be several meV off.", "The polarisation is averaged over about 0.1 eV, and is negative since it favours the minority spin.", "This is the lowest state found from five collinear starts. The list's distances and energies, per Mn, are from rougher runs with fewer k-points, on the structure relaxed from parallel spins. With the two compared states relaxed and with the full k-points, the best other state of short period (spins opposed in 2/3 of the pairs at 4.86 Å and none at 6.87 Å) lies 32 meV per Mn higher. An order that turns over less often, as with two layers up and two down, or unevenly, as with one spin in four, lies closer to parallel spins, at +14.1 meV per Mn with the full k-points, but isn't counted as the best other state. The list leaves out further states, from +45 up."]}}